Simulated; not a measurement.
{"formula": "Cs2Ga6Ge3Te14", "space_group": "P-3m1", "property": "electric field gradients and quadrupole couplings", "method": {"name": "r²SCAN+rVV10", "program": "dft", "known_error": "In our tests on 74 crystals, 83 quadrupole couplings of various elements lay typically 10% from the measured ones, and within 25% four times in five, though small ones can be far off."}, "notes": ["The gradients are for atoms at rest. Vzz is the tensor's principal value of largest size. A coupling is the size of eQVzz/h, for the isotope's tabulated quadrupole moment Q (Stone, IAEA, INDC(NDS)-0833, 2021). A site's number counts its element's sites in the structure's order.", "Spin–orbit coupling is left out, which can move the gradients at and beside Te. In our tests it moved some heavy elements' by next to nothing, and Bi's in Bi₂Se₃ by over half.", "The remaining notes are on the crystal's structure and ground state.", "Without spin–orbit coupling, a narrow gap in r²SCAN+rVV10 of a compound of Sb, Te, Hg or Tl can be too wide as well as too narrow."], "values": {"sites": {"Cs": {"Vzz_1e21_V_per_m2": 3.34, "asymmetry": 0.0, "isotope": "133Cs", "quadrupole_coupling_size_MHz": 0.277, "highest_NQR_line_MHz": 0.059}, "Ga": {"Vzz_1e21_V_per_m2": 2.85, "asymmetry": 0.15, "Vzz_axis": "towards a neighbouring Te", "isotope": "69Ga", "quadrupole_coupling_size_MHz": 11.8, "highest_NQR_line_MHz": 5.92}, "Ge1": {"Vzz_1e21_V_per_m2": 0.52, "asymmetry": 0.0, "isotope": "73Ge", "quadrupole_coupling_size_MHz": 2.46, "highest_NQR_line_MHz": 0.41}, "Ge2": {"Vzz_1e21_V_per_m2": -5.33, "asymmetry": 0.0, "isotope": "73Ge", "quadrupole_coupling_size_MHz": 25.3, "highest_NQR_line_MHz": 4.21}, "Te1": {"Vzz_1e21_V_per_m2": -24.4, "asymmetry": 0.0}, "Te2": {"Vzz_1e21_V_per_m2": -23.2, "asymmetry": 0.74}, "Te3": {"Vzz_1e21_V_per_m2": -54.3, "asymmetry": 0.61}}}, "structure": {"cell": {"a": 8.272, "c": 14.318}, "sites": [["Cs", "2d", "1/3", "2/3", 0.3641], ["Ga", "6i", 0.162, 0.838, 0.8055], ["Ge", "1a", 0, 0, 0], ["Ge", "2c", 0, 0, 0.4151], ["Te", "2d", "1/3", "2/3", 0.8788], ["Te", "6i", 0.1726, 0.8274, 0.1206], ["Te", "6i", 0.1756, 0.8244, 0.6241]], "relaxed_in": "r²SCAN+rVV10", "starting_structure": "a measured one from the Crystallography Open Database"}, "ground_state": {"method": "r²SCAN+rVV10", "program": "dft", "energy_above_hull_meV_per_atom": 0, "magnetic_order": "none"}, "notes_on_the_results": {"notes": ["By Löwdin's projections, Ga's p orbital along the axis of Vzz holds 0.61 electrons, and the two across it 0.65 each on average. These counts move charge from anions to cations, so they compare only between sites with like neighbours, and to about 0.03 electron. In our tests an imbalance of under 0.2 electron followed the gradient poorly."]}, "run_times": {"this_property": ["r²SCAN+rVV10 single point with electric field gradients (25 atoms, 75 k-points): 20 s on 16 vCPUs (AMD EPYC).", "r²SCAN+rVV10 single point (25 atoms, 75 k-points): 38 s on 16 vCPUs (AMD EPYC).", "Together these used 15 vCPU-minutes."]}}